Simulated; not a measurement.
{"formula": "Rb3NdTm2O6", "space_group": "C2/m", "property": "refractive index and optical absorption", "method": {"name": "r²SCAN by independent particles, moved to HSE06's gap, without excitons, local fields, phonons or spin–orbit coupling", "program": "our DFT code", "known_error": "We have no test with 4f electrons held in the core, and in our tests on 54 other crystals with direct gaps over 1.2 eV, it missed the refractive index measured below the gap by 3% on average."}, "notes": ["The 4f electrons of Nd and Tm are held in the core, so every transition from or to them is missing, and the real crystal can absorb light below these onsets.", "Coordinates of k are in the reciprocal axes of the conventional cell.", "The remaining notes are on the crystal's structure and ground state.", "Nd and Tm are calculated as trivalent, with their 4f electrons held in the core, so those moments and levels are left out. Their PAW files are pslibrary's, regenerated with an added f projector that was set by agreement with VASP.", "Tm's empty 4f level may really lie below the conduction band, and narrow the gap.", "The gap in r²SCAN is usually too narrow, unless a real 4f level lies inside it."], "structure": {"cell": {"a": 6.045, "b": 10.47, "c": 6.816, "beta": 107.18}, "sites": [["Rb", "2a", 0, 0, 0], ["Rb", "4g", 0, 0.3325, 0], ["Nd", "2d", 0, 0.5, 0.5], ["Tm", "4h", 0, 0.1666, 0.5], ["O", "4i", 0.2096, 0, 0.6758], ["O", "8j", 0.2332, 0.3255, 0.6761]], "relaxed_in": "r²SCAN", "starting_structure": "a calculated one from the Alexandria database"}, "values": {"refractive_index_at_long_wavelengths": 1.83, "electronic_permittivity": 3.36, "refractive_index_at_589_nm": 1.86, "refractive_index_at_589_nm_by_polarisation": {"perpendicular to the ab plane": 1.82, "along a": 1.89, "along b": 1.89}, "birefringence_at_long_wavelengths": 0.065, "birefringence_at_589_nm": 0.07, "abbe_number": 41, "onset_of_direct_absorption_at_1_per_μm_eV": 5.14, "onset_above_band_gap_eV": 0.15, "onset_of_direct_absorption_at_10_per_μm_eV": 5.41, "direct_absorption_at_589_nm_per_μm": 0, "efficiency_of_an_ideal_solar_cell_0.5_μm_thick_by_direct_absorption_percent": 0.0}, "ground_state": {"method": "r²SCAN", "program": "our DFT code", "energy_above_hull_meV_per_atom": 11, "magnetic_order_without_4f_moments": "none"}, "notes_on_the_results": {"notes": ["Every transition is moved up by 1.00 eV, which makes the least direct gap 5.05 eV, as in HSE06. The band gap in HSE06 is 4.98 eV, and without phonons nothing is absorbed between the two.", "The transition across r²SCAN's least direct gap, at the zone-boundary point k = (0.5, 0.5, −0.5), is weak: its Kane energy 2|p|²/m is 0.09 eV, as a mean over polarisations. The first transition at that point whose mean Kane energy is 1 eV or more lies 0.12 eV higher.", "The polarisations' onsets lie close together: their spread, from where one reaches 1 per μm to where all do, is 0.05 eV.", "Up to 12 eV, the mean ε₂, smoothed by 0.1 eV, has peaks of 2.4 at 7.5 eV and 4.7 at 9.6 eV.", "The onsets share the error of HSE06's gap. In our tests on crystals other than halides to which it gave 4 to 6 eV, HSE06 missed 14 measured band gaps by 0.4 eV on average, nearly always too narrow, and 28 edges of absorption by as much, either way."]}, "run_times": {"this_property": ["Our DFT code, HSE06 single point with band energies (12 atoms, 3×3×3 k-mesh, bands at 7 k-points): 81 s on 16 vCPUs (Intel Xeon).", "Our DFT code, r²SCAN single point with independent-particle optics (12 atoms, 100 k-points, 105 bands, k·p interpolation between the k-points): 45 s on 4 vCPUs (Intel Xeon).", "Our DFT code, r²SCAN single point with independent-particle optics (12 atoms, 100 k-points, 1 k-point for the optics, 39 empty bands): 33 s on 4 vCPUs (Intel Xeon).", "Together these used 27 vCPU-minutes."]}}